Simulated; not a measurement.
{"formula": "Sr2PtSnO6", "space_group": "P2_1/c", "property": "band gap", "method": {"name": "HSE06, without phonons or spin–orbit coupling, but for the values that name the coupling", "program": "dft", "known_error": "We have no test on such crystals, and in our tests on nine compounds of Pd, Pt or Ir without moments, none an oxide, fluoride or chloride, HSE06 missed the measured gap by 0.3 eV on average, either way."}, "notes": ["The change that spin–orbit coupling makes to the gap is from HSE06 made self-consistent with it.", "Coordinates of k are in the reciprocal axes of the conventional cell."], "structure": {"cell": {"a": 5.677, "b": 5.655, "c": 9.794, "beta": 125.27}, "sites": [["Sr", "4e", 0.2429, 0.0323, 0.7491], ["Pt", "2a", 0, 0, 0], ["Sn", "2d", 0.5, 0, 0.5], ["O", "4e", 0.1748, 0.2162, 0.462], ["O", "4e", 0.2453, 0.7132, 0.4616], ["O", "4e", 0.3209, 0.0115, 0.2483]], "relaxed_in": "r²SCAN", "starting_structure": "a calculated one from the Alexandria database"}, "values": {"band_gap_eV": 2.23, "gap_type": "direct", "valence_top_at": "zone-boundary point k = (0.5, 0.5, −0.5)", "conduction_bottom_at": "zone-boundary point k = (0.5, 0.5, −0.5)", "least_direct_gap_eV": 2.23, "band_gap_with_spin_orbit_eV": 2.18, "least_direct_gap_with_spin_orbit_eV": 2.18}, "ground_state": {"method": "r²SCAN", "program": "dft", "energy_above_hull_meV_per_atom": 31, "band_gap_eV": 1.17, "band_gap_with_spin_orbit_eV": 1.09, "magnetic_order": "none"}, "notes_on_the_results": {"notes": ["The conduction bands are as low at Γ, to within 0.01 eV."]}, "run_times": {"this_property": ["HSE06 single point with band energies, 2 runs (20 atoms): 22 s (18 k-points, bands at 1 k-point) and 52 s (75 k-points, bands at 7 k-points) on 16 vCPUs (AMD EPYC).", "HSE06+SOC single point with band energies (20 atoms, 18 k-points, bands at 1 k-point): 94 s on 32 vCPUs (AMD EPYC).", "Together these used 70 vCPU-minutes."]}}